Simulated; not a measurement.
{"formula": "NiGaAlO4", "space_group": "Imma", "property": "quasiparticle band gap", "method": {"name": "G₀W₀ from r²SCAN, without phonons or spin–orbit coupling, but for the values that name the coupling", "program": "VASP 6.6.1", "known_error": "In our tests on 16 magnetic insulators of 3d metals, G₀W₀ from r²SCAN missed the measured gap, mostly an optical one, by 0.35 eV on average and by 1.1 at worst, and was usually too narrow."}, "notes": ["The d orbitals of Ni are filled as in the ground state, but neither r²SCAN nor G₀W₀ has a U.", "Whether the gap is direct is judged in the zone of the magnetic cell, which is twice as large as the crystal's primitive cell and folds its bands.", "In our tests from r²SCAN on three crystals with straight Ni–O–Ni or Ni–F–Ni links, finding the basis's effect with parallel spins left the gap 0.2 to 0.35 eV too narrow.", "Excitations within a partly filled d shell can absorb light far below this gap.", "VASP gives the quasiparticle levels, in the ground state's magnetic order, and our own scripts extrapolate them in k-points and basis and interpolate them between k-points.", "The remaining notes are on the crystal's structure and ground state.", "r²SCAN+U can choose the wrong magnetic order, or give one to a crystal that really has none."], "caution": "Some of these results are doubtful; see the notes after them.", "structure": {"cell": {"a": 5.703, "b": 5.795, "c": 8.182}, "sites": [["Ni", "4c", 0.25, 0.25, 0.25], ["Ga", "4e", 0, 0.25, 0.6332], ["Al", "4a", 0, 0, 0], ["O", "8h", 0, 0.0043, 0.23], ["O", "8i", 0.2283, 0.25, 0.9989]], "relaxed_in": "r²SCAN+U (U = 2.4 eV on Ni)", "starting_structure": "a calculated one, made by putting other elements into a structure from the Materials Project or the Crystallography Open Database and relaxing it with the learned potential PET-OMat"}, "values": {"band_gap_eV": 3.8, "gap_type": "direct, or nearly so", "least_direct_gap_eV": 3.8, "numerical_error_eV": 0.2, "band_gap_with_spin_orbit_eV": 3.79, "band_gap_in_r²SCAN_eV": 2.25, "quasiparticle_weight_at_valence_top": 0.71, "quasiparticle_weight_at_conduction_bottom": 0.83}, "ground_state": {"method": "r²SCAN+U", "program": "our DFT code", "energy_above_hull_meV_per_atom": 0, "band_gap_eV": 2.73, "magnetic_order": "antiferromagnetic"}, "notes_on_the_results": {"notes": ["Other k-points, in another valley or along a flat band, lie so near an edge in energy that whether the gap is direct is too close to tell.", "By their charge within the atoms' spheres, the states at the top are 87% Ni d, and those at the bottom 23% O s and 16% Ga s. At the k-points that were calculated, the lowest empty level with 35% or more of its charge in d orbitals lies 1.33 eV above the bottom. It has 65% in them, with most on Ni. In r²SCAN that margin is 0.59 eV. In these runs r²SCAN's own gap is 2.25 eV, and these two states lie 2.39 eV apart in it. The electrons' permittivity ε∞, in the RPA on r²SCAN's orbitals, is 3.8 on the finest mesh. The quasiparticles' weights Z are 0.71 at the top and 0.83 at the bottom.", "Convergence: meshes of 2, 8 and 18 k-points, with the screening and the empty bands cut off at 100 eV, put the two edge states 3.84 eV apart. Extrapolating the mesh changes that by 0.00 eV, and extrapolating the basis by −0.04 eV. These steps are numerical, and only their sum is G₀W₀'s gap. The basis's effect was found on a coarse mesh, in the chemical cell with parallel spins, with cutoffs of up to 390 eV, and carried to these states by a fit on their orbitals. The gap's numerical error is about ±0.20 eV, mostly from the basis.", "With spin–orbit coupling and the spins along c, the gap is 3.79 eV and the lowest empty d level lies 1.33 eV above the bottom. The shifts are those of like states in self-consistent r²SCAN+U, at the edges' k-points and others near them in energy. That run has a U of 4 eV, starts from the collinear filling of the d orbitals, and tries no other."]}, "run_times": {"this_property": ["Our DFT code, r²SCAN+U single point with band energies (28 atoms, 150 k-points, bands at 6 k-points, spin-polarised): 25 s on 16 vCPUs (Intel Xeon)."]}}